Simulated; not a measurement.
{"formula": "Cd3ZnO4", "space_group": "Cmmm", "property": "spin–orbit splittings at the band edges", "method": {"name": "r²SCAN with spin–orbit coupling", "program": "dft", "known_error": "In our tests on 11 semiconductors with no atom heavier than tellurium, r²SCAN's split-off energies were typically 5% under the measured ones (in Carrier and Wei, arXiv:cond-mat/0403409), while its gaps are usually too narrow, and its spin splittings have had only one test against measurement (Sakano et al., arXiv:1205.3005)."}, "notes": ["The bands, and so the gap, were made self-consistent with spin–orbit coupling, with no atom moved.", "The crystal has an inversion, which with time reversal keeps every level twofold, so no band's spins are split.", "Coordinates of k are in the reciprocal axes of the conventional cell.", "The remaining notes are on the crystal's structure and ground state.", "The gap of an oxide of Zn, Cd, In or tetravalent Sn in r²SCAN is often half the real one."], "caution": "The crystal's structure or ground state is in some doubt; see the notes after the results.", "structure": {"cell": {"a": 6.528, "b": 9.164, "c": 3.277}, "sites": [["Cd", "2a", 0, 0, 0], ["Cd", "4f", 0.25, 0.25, 0.5], ["Zn", "2b", 0.5, 0, 0], ["O", "4h", 0.2558, 0, 0.5], ["O", "4i", 0, 0.272, 0]], "relaxed_in": "r²SCAN", "starting_structure": "a calculated one from the Alexandria database"}, "values": {"r²SCAN_gap_without_the_coupling_eV": 0.1, "r²SCAN_gap_with_the_coupling_eV": 0.1, "valence_top_at": "zone-boundary point k = (0, 1, 0.5)", "conduction_bottom_at": "Γ", "valence_spin_splitting_meV": 0, "valence_spin_splitting_coefficient_α_eV_Å": 0, "conduction_spin_splitting_meV": 0, "conduction_spin_splitting_coefficient_α_eV_Å": 0}, "measured": ["Measured on ZnCd3O4 (alloy, Fm-3m): optical gap 2.8 eV."], "ground_state": {"method": "r²SCAN", "program": "dft", "energy_above_hull_meV_per_atom": 71, "magnetic_order": "none"}, "notes_on_the_results": {"notes": ["Without the coupling, neither edge is a threefold level that lies clear of the other bands, so no split-off energy is given.", "The remaining notes are on the crystal's structure and ground state.", "Another structure of this formula, one from Alexandria in space group Pmn2_1, lies 9 meV per atom below the crystal."]}, "run_times": {"this_property": ["r²SCAN+SOC single point with band energies (8 atoms, 128 k-points, with a search for the band edges over many further k-points): 8 s on 16 vCPUs (AMD EPYC)."]}}